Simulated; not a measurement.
{"formula": "Y3ZnIn3Ge2", "space_group": "P-62m", "property": "optical response and colour of a metal", "method": {"name": "r²SCAN", "program": "dft", "known_error": "In our tests on 21 metals, its reflectance near 633 nm missed the measured one by 4 percentage points in the median, but by 19 to 28 in copper, TiN and AuAl₂, and in an earlier test by 38 in VN."}, "notes": ["The spectrum is that of independent particles, without local fields or spin–orbit coupling. The free electrons' damping isn't calculated, but taken as 0.1 eV. The transitions between bands are smeared by 0.1 eV, and their lifetimes, which would smooth peaks and dips, are left out.", "A reflectance is a flat surface's at normal incidence, and the colour is that of its mirror reflection in daylight. They and ε are means over polarisations. The film is free-standing and has that mean ε, and the sunlight is AM1.5G. The sphere is far smaller than the wavelength, and a value for a range is a mean over photon energy. The dip is the lowest clear local minimum from 390 to 750 nm, and its place is only rough.", "The lowest plasmon is taken as the first energy at which ε₁ rises through zero with an ε₂ under 2, or under 5 if that zero is sharp. The strongest peak of energy loss can lie far higher. Over 8 eV ε₁ often grazes zero, so the plasmon can be many eV wide, and another zero could have counted. Its energy hasn't been tested against measurement."], "values": {"unscreened_plasma_energy_of_free_electrons_eV": 2.69, "polarisation_of_plasmon_and_onset": "none, as they are those of the mean ε", "lowest_plasmon_eV": 13.63, "interband_onset_eV": null, "reflectance_percent": {"450 nm": 58, "550 nm": 53, "633 nm": 55, "650 nm": 56}, "permittivity_at_633_nm": {"ε1": 2.9, "ε2": 24}, "dip_in_reflectance": {"wavelength_nm": 600, "reflectance_percent": 53}, "interband_ε2": {"0.5 eV": 25, "0.75 eV": 32, "1 eV": 42, "1.25 eV": 49, "1.5 eV": 36, "2 eV": 24, "3 eV": 22, "5 eV": 5.9}, "colour_CIELAB": {"L*": 79, "a*": 1, "b*": -4, "C*": 4}, "sunlight_absorbed_by_an_opaque_piece_percent": 41, "daylight_through_a_10_nm_film_percent": 17, "width_of_hyperbolic_range_eV": 0.0, "absorption_of_a_small_sphere_in_water_um2_per_um3": {"400 to 700 nm": 11, "700 to 1350 nm": 3.6}, "mean_interband_ε2_from_800_to_2500_nm": 38}, "structure": {"cell": {"a": 7.448, "c": 4.205}, "sites": [["Y", "3f", 0.3996, 0, 0], ["Zn", "1a", 0, 0, 0], ["In", "3g", 0.7509, 0, 0.5], ["Ge", "2d", "1/3", "2/3", 0.5]], "relaxed_in": "r²SCAN", "starting_structure": "a calculated one from the Alexandria database"}, "ground_state": {"method": "r²SCAN", "program": "dft", "energy_above_hull_meV_per_atom": 79, "magnetic_order": "none"}, "notes_on_the_results": {"notes": ["The mean ε₁ first rises through zero at 0.46 eV, but with an ε₂ of 36 that is too damped to count as a plasmon. The lowest zero that is sharp, or has little loss, is the plasmon at 13.63 eV.", "Up to 8 eV, the mean ε₂ of the transitions between bands has a local peak of 49 at 1.2 eV. It is already over 1 at 0.3 eV, the lowest energy that is looked at, so no onset is given. A clear window, in which it stays under 1 just above the plasmon, is looked for only where the plasmon lies under 5 eV.", "At 633 nm, by axis, ε is 4.6 + 28i across c and −0.47 + 15i along c. Depending on the polarisation, it reflects 57% across c and 50% along c, a contrast of 7 points.", "The absorption of a small sphere of it in water has no strong, clear peak between 0.5 and 5 eV, but rises to 87 μm² per μm³ by 5 eV. The sphere's plasmon needs ε₁ near −3.5 and a small ε₂.", "From 2.51 eV to 3.10 eV, ε₁ is negative for one polarisation and positive for another, and that is the widest of several such stretches. But to count as hyperbolic it has to be larger in size than ε₂ in both, and no such range is 0.05 eV wide. Within that stretch it comes nearest at 2.84 eV, where ε is −8.1 + 27i across c and 2.9 + 16i along c."]}, "run_times": {"this_property": ["r²SCAN single point with independent-particle optics (9 atoms, 360 k-points, 130 bands, k·p interpolation between the k-points): 94 s on 4 vCPUs (Intel Xeon)."]}}